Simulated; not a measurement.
{"formula": "Nb4N3", "space_group": "I4/mmm", "property": "surface energy and work function", "of": {"face": "(1 0 1)", "terminations": ["Nb, with NbN at 0.96 Å beneath it as cut", "NbN, with NbN at 1.00 Å and NbN at 2.00 Å beneath it as cut"]}, "method": {"name": "r²SCAN on a slab", "program": "dft", "known_error": "In our r²SCAN tests, work functions were 0.2 eV too low on average and up to 0.7 (37 faces of 16 crystals), and five elements' mean surface energies within 21% of measurement; compounds' are untested."}, "notes": ["The surface stress is rough: in our test on one face of a metal, it went from 0.8 to 1.9 N/m with the mesh and the thickness.", "The cut breaks 47.0 Nb–Nb (3.02 to 3.14 Å) and 18.8 Nb–N (2.16 to 2.20 Å) bonds per nm², for the two new faces together.", "The slab's two sides differ, so its energy and stress are their means, and any pair of numbers is in the order of the terminations.", "The slab is bare and stoichiometric. A learned potential (PET-OMat) chose its cut and starting positions, from which r²SCAN relaxed it, with its middle held. A reconstruction may have been missed, and no other thickness was tried."], "values": {"mean_surface_energy_J_per_m2": 2.62, "work_function_eV": [3.34, 3.34], "mean_tensile_surface_stress_averaged_over_directions_N_per_m": 1.6, "outer_atoms_move_out_from_slab_middle_A": [{"Nb": -0.23}, {"N": 0.03, "Nb": -0.27}]}, "structure": {"cell": {"a": 4.394, "c": 8.622}, "sites": [["Nb", "4c", 0, 0.5, 0], ["Nb", "4e", 0, 0, 0.2596], ["N", "2a", 0, 0, 0], ["N", "4d", 0, 0.5, 0.25]], "relaxed_in": "r²SCAN", "starting_structure": "a calculated one from the Materials Project", "slab": {"atoms": 28, "thickness_A": 15.7, "surface_cell": {"a": 4.39, "b": 5.31, "gamma": 114.4}}}, "ground_state": {"method": "r²SCAN", "program": "dft", "energy_above_hull_meV_per_atom": 80, "magnetic_order": "none"}, "notes_on_the_results": {"notes": ["Another cut of this face gives 2.62 J/m²."]}, "run_times": {"this_property": ["The learned potential PET-OMat, screening and relaxations of candidate slabs, 3 runs (at most 112 atoms): from 30 s (1 face) to 2.1 min (12 faces) on 16 vCPUs, summing to 3.4 min.", "r²SCAN relaxation in a fixed cell, 4 runs (cell with vacuum): from 53 s (28 atoms, 81 k-points, 5 steps) to 7.5 min (56 atoms, 35 k-points, 6 steps) on 16 vCPUs, summing to 14 min.", "r²SCAN single point, 6 runs: from 20 s (7 atoms, 2,730 k-points) to 87 s (56 atoms, 77 k-points, cell with vacuum) on 16 vCPUs, summing to 4.5 min.", "r²SCAN single point, 2 runs (7 atoms): 26 s (2,704 k-points) and 69 s (2,873 k-points) on 4 vCPUs (AMD EPYC).", "Together these used 6.0 vCPU-hours.", "These runs were for 4 cuts of its faces together."]}}